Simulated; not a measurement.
{"formula": "RuO2", "space_group": "P4_2/mnm", "property": "surface energy and work function", "of": {"face": "(1 0 1)", "termination": "O, with Ru at 0.78 Å beneath it as cut"}, "method": {"name": "r²SCAN on a slab", "program": "dft", "known_error": "In our r²SCAN tests on four faces of Fe and Ni, work functions were 0.25 to 1.0 eV too low, and Fe's mean surface energy matched measurement; other magnets' are untested."}, "notes": ["The slab was started in the crystal's magnetic order, and no other was tried at the face.", "The surface stress is rough: in our test on one face of a metal, it went from 0.8 to 1.9 N/m with the mesh and the thickness.", "The moments are sizes, for each element's outermost atoms, however deep those lie. Each is within a sphere whose radius is about 0.4 of its atom's shortest bond, so a change in that bond at the face changes the value by that alone.", "The cut breaks 16.3 Ru–O (1.99 Å) bonds per nm², for the two new faces together.", "The slab is bare and stoichiometric. A learned potential (PET-OMat) chose its cut and starting positions, from which r²SCAN relaxed it. A reconstruction may have been missed, and no other thickness was tried.", "The remaining notes are on the crystal's structure and ground state.", "Without a U, r²SCAN can turn an insulating oxide or halide with moments into a metal.", "r²SCAN can give a metal moments that are too large, or that the real one lacks, and can choose the wrong order."], "caution": "The crystal's structure or ground state is in some doubt; see the notes after the results.", "values": {"surface_energy_J_per_m2": 1.6, "work_function_eV": 5.31, "tensile_surface_stress_averaged_over_directions_N_per_m": 0.7, "outer_atoms_move_out_from_slab_middle_A": {"O": -0.09}, "moment_within_spheres_of_topmost_atoms_μB": {"Ru": 0.61}, "their_moment_within_spheres_in_the_crystal_μB": {"Ru": 0.75}}, "measured": ["Measured on RuO2 (P42/mnm): work function 5.1 eV.", "Measured on RuO2 (P42/mnm): work function 4.95 eV (uniformly oxidised above 600 C).", "Measured on RuO2 (P42/mnm): work function 4.9 eV."], "structure": {"cell": {"a": 4.497, "c": 3.11}, "sites": [["Ru", "2a", 0, 0, 0], ["O", "4f", 0.3045, 0.3045, 0]], "relaxed_in": "r²SCAN", "starting_structure": "a measured one from the Crystallography Open Database", "slab": {"atoms": 30, "thickness_A": 12.8, "surface_cell": {"a": 4.5, "b": 5.47, "gamma": 90.0}}}, "ground_state": {"method": "r²SCAN", "program": "dft", "energy_above_hull_meV_per_atom": 0, "magnetic_order": "antiferromagnetic"}, "notes_on_the_results": {"notes": ["The remaining notes are on the crystal's structure and ground state.", "The ground state leaves out spin–orbit coupling, which is strong on Ru, and can change or remove the moments, and with them the order and any gap."]}, "run_times": {"this_property": ["The learned potential PET-OMat, first guess at the structure, which DFT may not use (6 atoms): 14 s on 4 vCPUs (AMD EPYC).", "The learned potential PET-OMat, screening and relaxations of candidate slabs, 3 runs (at most 96 atoms): from 23 s (1 face) to 3.9 min (13 faces) on 16 vCPUs, summing to 4.8 min.", "r²SCAN relaxation in a fixed cell, 4 runs (spin-polarised, cell with vacuum): from 1.7 min (24 atoms, 72 k-points, 4 steps) to 8.5 min (30 atoms, 63 k-points, 5 steps) on 16 vCPUs, summing to 16 min.", "r²SCAN single point, 6 runs (spin-polarised): from 36 s (6 atoms, 3,402 k-points) to 3.1 min (30 atoms, 130 k-points, cell with vacuum) on 16 vCPUs (AMD EPYC), summing to 9.9 min.", "Together these used 8.2 vCPU-hours.", "These runs were for 3 cuts of its faces together."]}}